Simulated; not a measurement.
{"defect": "a vacancy of O", "passivant": "2 H", "place": "0.7 Å into the amorphous SiO₂ from interface 2, the C face, (000-1), of 4H-SiC under SiO₂", "stack": "SiO₂ on the polar faces of 4H-SiC", "series": ["the passivants of one O vacancy (at O256, a vacancy of O) in a stack of SiO₂ on the polar faces of 4H-SiC, by the passivant"], "model": "The clean cell has 282 atoms and is 11.1 × 11.1 Å in the plane. It repeats 15 Å of 4H-SiC and 11 Å of amorphous SiO₂, with no vacuum. In the plane the 4H-SiC has r²SCAN's lattice constant (a = 3.078 Å). The film is one small, fully bonded network of about 2.2 g/cm³, which stands in for the glass. Interface 1 has 11 Si–O bonds to the film, with one C adatom on three Si. Interface 2 has eight C–Si and three C–O bonds to the film. The cell is one of 48 networks that were annealed by switching bonds under a model of springs, with eight H atoms on chosen sorts of site. The learned potential PET-MAD relaxed the lowest, and r²SCAN chose among eight for a low energy, a clean gap, a small field in the channel and a usual density. The cell was aged until 47 anneals and pushes with PET-MAD proposed nothing that r²SCAN put 0.01 eV lower. r²SCAN then relaxed its atoms and its period. A real interface has many local structures, and this is only one.", "method": "Plane-wave PAW DFT in our DFT code, with waves that fade out about a cutoff of 510 eV and end at 561, the one k-point (¼, ¼, ¼) and 0.01 eV of Gaussian smearing. The meta-GGA r²SCAN and the screened hybrid HSE06 each relaxed all the atoms, at a fixed lattice. The learned potential PET-MAD, which knows no charge, relaxed 48 starts of the bare defect and 54 with the passivant, and proposed their forms. Rough neutral single points, and then the relaxed states' orbitals, suggested which charges could be stable with the Fermi level between about -1.6 and 4.7 eV on HSE06's scale below. No charge past ±4 was tried, nor past ±2 in a cell that differs from the clean one only by an O atom or an added H. r²SCAN relaxed the likeliest forms, and any that were built by rule, with the charge +2, +1, 0, −1 or −2 when bare and +3, +2, +1 or 0 with the passivant. In each charge that the bare defect or the passivated one held, it also relaxed any new form among the lowest two that another learned potential found from those forms and 32 or more distortions. For the bare and the passivated defect that search had two rounds, whose starts and forms are counted together, repeats included. The second had more and other distortions, and handed up to twice as many forms to r²SCAN. HSE06 relaxed the lowest of them, and further starts. Each charge's lowest state was then solved again with a free spin and a search for lower electronic states. A charge counts only if it stays at the defect, and its periodic images are removed by this study's own solution of Komsa and Pasquarello's model for layered dielectrics. The single points are only of the charges that HSE06 holds. So small a cell can't show a shallow level. A layer's band edges are calculated apart, in the same functional on a k-mesh, and lined up by the potential at its inner atoms. They are the bulk material's, and lack a thin layer's confinement, though a monolayer's are those of the lone sheet. A crystal's have r²SCAN's shift from spin–orbit coupling, which nothing else has, and a glass's lie in the tails of its bands. No energy has vibrations or temperature.", "known_errors": "Against 10 measured activation energies of H₂'s reaction with dangling bonds and of the H's loss, with zero-point terms, HSE06 was 0.35 eV off on average (16% of their size). That missed our marks, but beat predicting no change between like cases. The others' mean misses were: HISS 0.36 eV (17%), r²SCAN 0.39 eV (18%). At the Si and Ge of a channel, its barriers counted from H₂ in the gas were on average 0.33 eV too low (21%), and its energies to free an H atom 0.48 eV too high (18%). Some of the measured barriers count from H₂ dissolved in the oxide, which could move that first error by 0.1 eV (6%) either way. Those are all in Si, SiGe, SiC or SiO₂, and no other material's, passivant's or step's energy was checked. r²SCAN's anharmonic X–H stretches were on average 2.6% from 12 measured ones, some of them on free surfaces. That failed our check, as it did no better between like cases than predicting no change. Against 10 measured levels of dangling bonds at Si and SiC under SiO₂, HSE06 was 0.58 eV off on average (28% of the gap). That failed our check, as it did no better between like cases than predicting no change. On Si its +1/0 levels were on average 0.31 eV too low (28%), and its 0/−1 levels 0.13 eV too high (12%). On SiC those of a C adatom over a second-layer C, which may not be the measured centre, were 2.01 eV too high (62%). On the hollow site, which was tried afterwards, its +1/0 level was 0.43 eV too low (13%), and its 0/−1 level 0.92 eV too high (28%). Against 46 measured levels of main-group defects in bulk crystals, placed in the middle of such stacks' channels, HSE06 gave a value for 43, and was 0.13 eV off on average (7% of the gap). That missed our marks, but beat predicting no change between like cases. Against 24 measured levels of transition metals placed likewise, HSE06 was 0.18 eV off on average (13% of the gap). That passed our check. Against 9 measured levels in insulators, which are less surely assigned, HSE06 gave a value for 7, and was 0.54 eV off on average (8% of the insulator's calculated gap), mostly too low. That missed our marks, but beat predicting no change between like cases. Against 36 measured valence offsets at insulators, HSE06 was 0.73 eV off on average (36% of their size), mostly too low. That missed our marks, but beat predicting no change between like cases. HSE06's isotropic hyperfine couplings were a median of 22% from 9 measured ones. That missed our marks, but beat predicting no change between like cases. This stack's HSE06 barrier for holes from 4H-SiC into amorphous SiO₂, at its (0001) face, is 0.64 eV (23%) under the median of 4 laboratories' measurements, which span 1.1 eV. This stack's HSE06 barrier for electrons from the valence edge of 4H-SiC into amorphous SiO₂, at its (0001) face, is 0.72 eV (12%) under one laboratory's measurement. A 4×4 k-mesh moved r²SCAN's formation energies of seven defects by up to 0.03 eV (about 1%) in a stack on Si that is 12 Å wide, and a Si vacancy's by 0.18 eV (about 5%) in one of 11 Å. The search for forms had one round unless the method says two, and it can miss a lower one, above all in a glass. After one round, a harder search put some charge over 0.1 eV lower in r²SCAN in 18 of 70 random defects, by 0.55 eV on average (19% of those formation energies) and up to 1.3. After two, a third round did so in 8 of 50 others, by 0.47 eV on average (23% of those formation energies) and up to 1.0. A state with fewer than two unpaired electrons had our DFT code's light search for lower electronic states, and its standard one lowered none of 180 such states. In 139 defects, VASP's r²SCAN levels on the same structures differed by 0.02 eV on average (0.8% of the first layer's HSE06 gap). In 73 cases drawn at random, a wider search from another seed found a passivated form over 0.1 eV lower in r²SCAN for 21, by up to 3.44 eV (74% of its binding energy). In 69 cases, VASP's r²SCAN binding energy on the same structures differed by 0.03 eV on average (0.5%).", "notes": ["In HSE06's charge +2 the passivant has left the vacancy's neighbours, and bonds only to O242, O273 and O275. That charge's energies and levels are those of the open vacancy with the passivant beside it.", "In HSE06's charge +1 the passivant has left the vacancy's neighbours, and bonds only to O242 and O273. That charge's energies and levels are those of the open vacancy with the passivant beside it.", "The lone interstitial: In HSE06's charge +1 it brings the new bonds Si87–H283 and C102–H283. In HSE06's charge −1 it brings the new bonds Si76–H283, Si81–H283, Si87–H283 and Si116–H283.", "At a level outside the gap of 4H-SiC, one of the two charges would in time give its carrier to those bands. It stays at the defect here, since this thin cell's gap is wider or its own atoms hold it.", "Bare: In HSE06's charge −2 one of the stack's own H atoms has left its bond (C2–H187), which makes another defect. Its energy and levels include that reaction.", "Bare: The defect may have further levels in its own layer's wider gap, since a charge whose orbital lies in the bands of 4H-SiC can't be kept on it here.", "With the passivant: The defect may have further levels in its own layer's wider gap, since a charge whose orbital lies in the bands of 4H-SiC can't be kept on it here.", "With the passivant: In charge +2 it lies 1.8 Å into the amorphous SiO₂ from interface 2, the C face, (000-1), of 4H-SiC under SiO₂.", "With the passivant: In charge +1 it lies 1.8 Å into the amorphous SiO₂ from interface 2, the C face, (000-1), of 4H-SiC under SiO₂."], "conventions": "Edges, levels and orbitals count from each functional's own valence edge of 4H-SiC, where that layer comes nearest to the bare defect, though a lone interstitial inside that layer counts from the edge at its own place. A built-in field makes that edge vary with depth, which moves any energy that changes the charge. A binding energy is what it takes to remove the passivant, and a reaction energy is negative where passivation gives energy off. An energy at an edge or at mid-gap has the Fermi level there in 4H-SiC, and each defect in its lowest held charge. Atoms keep their numbers in the clean stack, added ones follow those, and z runs across the layers. Each near atom is at its periodic image nearest the defect, so a bond may cross the cell's edge. An IAO charge is an atom's charge in our DFT code's intrinsic atomic orbitals.", "band_edges_eV": {"HSE06": {"4H-SiC": {"valence": 0.0, "conduction": 3.13}, "amorphous SiO₂": {"valence": -2.32, "conduction": 5.15}}, "HISS": {"4H-SiC": {"valence": 0.0, "conduction": 3.67}, "amorphous SiO₂": {"valence": -2.64, "conduction": 5.91}}, "TASK": {"4H-SiC": {"valence": 0.0, "conduction": 2.96}, "amorphous SiO₂": {"valence": -2.08, "conduction": 6.42}}, "r²SCAN": {"4H-SiC": {"valence": 0.0, "conduction": 2.6}, "amorphous SiO₂": {"valence": -1.89, "conduction": 4.48}}, "G₀W₀ from HSE06, in the bulk crystal, on HSE06's scale, with no like correction to the defect's levels": {"known_error": "G₀W₀'s edges aren't shown to be better than the hybrids'. It has no vertex terms or vibrations, its gap of Si is 1.41 eV, or 26% over the 1.12 measured at room temperature, and a start from r²SCAN made seven crystals' gaps 6 to 15% narrower.", "4H-SiC": {"valence": -0.68, "conduction": 3.01}}}, "binding_energy_eV": {"against 2 free H atoms": {"with both in charge +1": {"HSE06": 4.27, "HISS": 4.14, "r²SCAN": 4.14}, "with both in charge 0": {"HSE06": 6.47, "HISS": 6.68, "r²SCAN": 6.65}, "at the valence edge": {"HSE06": 6.47, "HISS": 6.68, "r²SCAN": 6.65}, "at mid-gap": {"HSE06": 6.47, "HISS": 6.68, "r²SCAN": 6.65}, "at the conduction edge": {"HSE06": 6.47, "HISS": 6.68, "r²SCAN": 6.65}}, "against 2 separate atoms of interstitial H, as found at one place 7.0 Å into the 4H-SiC": {"at the valence edge, where HSE06 gives that the charge +1": {"HSE06": 3.12, "r²SCAN": 3.96}, "at mid-gap, where HSE06 gives that the charge +1": {"HSE06": 6.25, "r²SCAN": 6.56}, "at the conduction edge, where HSE06 gives that the charge −1": {"HSE06": 4.02, "r²SCAN": 4.33}}}, "reaction_energy_at_mid-gap_eV": {"exchanging atoms with H₂ molecules": {"HSE06": -1.94, "HISS": -2.16, "r²SCAN": -1.98}}, "effect on the gap of 4H-SiC": {"bare, it is neutral across the gap; with the passivant, it is neutral across the gap": ["HSE06", "HISS", "TASK", "r²SCAN"]}, "lowest_held_charges_as_the_Fermi_level_rises_through_that_gap": {"bare": {"HSE06": ["0"], "HISS": ["0"], "TASK": ["0"], "r²SCAN": ["0"]}, "passivated": {"HSE06": ["0"], "HISS": ["0"], "TASK": ["0"], "r²SCAN": ["0"]}}, "charge_transition_levels_eV": {"bare": {"+1/0": {"HSE06": -0.66, "HISS": -0.26, "TASK": -0.74, "r²SCAN": -0.93}, "0/−1, which are never the lowest together in HSE06": {"HSE06": 3.97, "HISS": 4.42, "TASK": 3.55, "r²SCAN": 3.38}, "0/−2": {"HSE06": 3.61, "HISS": 4.0, "TASK": 3.09, "r²SCAN": 3.09}, "−1/−2, which are never the lowest together in HSE06": {"HSE06": 3.26, "HISS": 3.58, "TASK": 2.63, "r²SCAN": 2.79}}, "passivated": {"+2/+1, which are never the lowest together in HSE06": {"HSE06": 1.67, "HISS": 1.89, "TASK": 1.51, "r²SCAN": 1.2}, "+2/0": {"HSE06": -0.59, "HISS": -0.46, "TASK": -1.57, "r²SCAN": -1.12}, "+1/0, which are never the lowest together in HSE06": {"HSE06": -2.85, "HISS": -2.81, "TASK": -4.64, "r²SCAN": -3.43}}}, "agreement_of_the_functionals": {"spread_of_the_binding_energy_at_mid-gap": "0.21 eV, or 3% of HSE06's binding energy", "all_give_the_reaction_with_the_elements_one_sign": true}, "bare_at_mid-gap_in_HSE06": [{"charge": "0", "net_spin_moment_mu_B": 0, "atoms": [{"atom": "C3", "bonds_angstrom": {"Si17": 1.899, "Si18": 1.903, "Si20": 1.98, "Si214": 2.029}, "bond_angles_degrees": [93.6, 102.2, 104.2, 104.6, 107.6, 140.9], "iao_charge": -1.04, "iao_charge_in_the_clean_stack": -0.56}, {"atom": "Si214", "bonds_angstrom": {"O261": 1.603, "O271": 1.64, "O242": 1.66, "C3": 2.029}, "bond_angles_degrees": [101.3, 102.5, 103.0, 105.5, 119.4, 122.0], "iao_charge": 1.62, "iao_charge_in_the_clean_stack": 1.79}], "distances_across_the_defect_angstrom": {"C3–Si214": 2.03}, "new_bonds_angstrom": {"C3–Si214": 2.03}, "largest_move_of_a_host_atom_angstrom": {"within 5 Å": 0.52, "beyond": 0.2}, "included_correction_for_periodic_images_eV": 0.0}], "passivated_in_HSE06": [{"charge": "+2", "net_spin_moment_mu_B": 0, "atoms": [{"atom": "H283", "bonds_angstrom": {"O242": 1.004}, "iao_charge": 0.41}, {"atom": "H284", "bonds_angstrom": {"O273": 1.054, "O275": 1.385}, "bond_angles_degrees": [172.0], "iao_charge": 0.39}, {"atom": "C3", "bonds_angstrom": {"Si214": 1.897, "Si17": 1.918, "Si18": 1.924, "Si20": 1.971}, "bond_angles_degrees": [92.3, 103.4, 104.9, 105.0, 107.4, 140.0], "iao_charge": -1.07, "iao_charge_in_the_clean_stack": -0.56}, {"atom": "Si214", "bonds_angstrom": {"O261": 1.608, "O271": 1.618, "O242": 1.762, "C3": 1.897}, "bond_angles_degrees": [98.3, 100.3, 105.3, 108.7, 119.2, 121.9], "iao_charge": 1.61, "iao_charge_in_the_clean_stack": 1.79}], "distances_across_the_defect_angstrom": {"C3–Si214": 1.9}, "new_bonds_angstrom": {"C3–Si214": 1.9, "O242–H283": 1.0, "O273–H284": 1.05, "O275–H284": 1.39}, "largest_move_of_a_host_atom_angstrom": {"within 5 Å": 0.77, "beyond": 0.1}, "included_correction_for_periodic_images_eV": 0.63}, {"charge": "+1", "net_spin_moment_mu_B": 1, "atoms": [{"atom": "H283", "bonds_angstrom": {"O242": 0.983}, "iao_charge": 0.39}, {"atom": "H284", "bonds_angstrom": {"O273": 1.034}, "iao_charge": 0.39}, {"atom": "C3", "bonds_angstrom": {"Si214": 1.886, "Si18": 1.898, "Si20": 1.922, "Si17": 1.928}, "bond_angles_degrees": [92.6, 103.3, 105.9, 108.0, 108.1, 135.9], "iao_charge": -1.09, "iao_charge_in_the_clean_stack": -0.56}, {"atom": "Si214", "bonds_angstrom": {"O261": 1.626, "O242": 1.63, "O271": 1.633, "C3": 1.886}, "bond_angles_degrees": [102.5, 105.6, 106.8, 107.1, 112.7, 120.7], "iao_charge": 1.62, "iao_charge_in_the_clean_stack": 1.79}, {"atom": "Si201", "bonds_angstrom": {"O246": 1.654, "O258": 1.729, "C13": 1.912}, "bond_angles_degrees": [94.8, 99.9, 114.4], "iao_charge": 1.15, "iao_charge_in_the_clean_stack": 1.64}, {"atom": "O242", "bonds_angstrom": {"H283": 0.983, "Si214": 1.63}, "bond_angles_degrees": [121.4], "iao_charge": -0.8, "iao_charge_in_the_clean_stack": -0.89}], "distances_across_the_defect_angstrom": {"C3–Si214": 1.89}, "new_bonds_angstrom": {"C3–Si214": 1.89, "O242–H283": 0.98, "O273–H284": 1.03}, "broken_bonds_angstrom": {"Si201–O242": 2.19}, "largest_move_of_a_host_atom_angstrom": {"within 5 Å": 1.21, "beyond": 0.14}, "hirshfeld_spins": {"Si201": 0.62}, "hyperfine_couplings_MHz": [{"atom": "Si201", "isotope": "Si-29", "isotropic": -1175.9, "principal_values": [-1297.8, -1115.6, -1114.2]}, {"atom": "O258", "isotope": "O-17", "isotropic": -79.8, "principal_values": [-100.6, -70.0, -68.8]}, {"atom": "O242", "isotope": "O-17", "isotropic": -69.5, "principal_values": [-82.7, -63.0, -62.9]}, {"atom": "C13", "isotope": "C-13", "isotropic": 47.3, "principal_values": [41.7, 41.8, 58.3]}], "localised_orbitals": [{"eV": 0.63, "spin": "up", "filling": 1.0, "share_on_the_near_atoms": 0.64, "largest_shares": {"Si201": 0.49, "O258": 0.1}}], "included_correction_for_periodic_images_eV": 0.18}, {"charge": "0", "net_spin_moment_mu_B": 0, "atoms": [{"atom": "H283", "bonds_angstrom": {"Si214": 1.455}, "iao_charge": -0.15}, {"atom": "H284", "bonds_angstrom": {"C3": 1.097}, "iao_charge": 0.2}, {"atom": "C3", "bonds_angstrom": {"H284": 1.097, "Si18": 1.869, "Si20": 1.872, "Si17": 1.872}, "bond_angles_degrees": [107.3, 107.5, 108.3, 110.4, 110.4, 112.8], "iao_charge": -0.99, "iao_charge_in_the_clean_stack": -0.56}, {"atom": "Si214", "bonds_angstrom": {"H283": 1.455, "O271": 1.614, "O261": 1.624, "O242": 1.641}, "bond_angles_degrees": [104.5, 105.9, 108.5, 109.9, 112.1, 116.2], "iao_charge": 1.53, "iao_charge_in_the_clean_stack": 1.79}], "distances_across_the_defect_angstrom": {"C3–Si214": 3.91}, "new_bonds_angstrom": {"C3–H284": 1.1, "Si214–H283": 1.45}, "largest_move_of_a_host_atom_angstrom": {"within 5 Å": 1.14, "beyond": 0.1}, "included_correction_for_periodic_images_eV": 0.0, "near_atoms_angstrom": {"O261": [0.09, 0.62, -1.22], "Si214": [-1.33, 0.0, -0.72], "H284": [1.31, -0.02, 1.02], "O271": [-1.58, 0.69, 0.72], "O242": [-1.4, -1.63, -0.57], "C3": [1.36, -0.04, 2.12], "Si208": [1.3, 1.54, -1.77], "C14": [-1.61, 0.68, 2.15], "H283": [-2.35, 0.36, -1.69], "O273": [2.27, 1.84, -0.51], "Si18": [0.11, 1.19, 2.75], "H185": [0.49, 2.9, 1.08], "O260": [1.56, -1.87, -2.12], "C13": [-0.77, -2.32, 2.14], "Si17": [0.94, -1.76, 2.7], "O275": [3.63, -0.56, -1.06], "H187": [2.16, -3.01, 1.03], "Si20": [3.09, 0.49, 2.6], "O262": [-3.34, 2.31, -0.32], "O249": [-4.91, 0.02, -0.29], "O276": [-2.75, -0.8, -4.48]}}], "hydrogen's_vibrations_in_r²SCAN": {"charge": "0", "stretches_with_only_that_bond's_atoms_moving_per_cm": [{"bond": "Si214–H283", "length_angstrom": 1.454, "with_H": {"harmonic": 2376, "anharmonic_fundamental": 2311}, "with_D": {"harmonic": 1710, "anharmonic_fundamental": 1676}}, {"bond": "C3–H284", "length_angstrom": 1.098, "with_H": {"harmonic": 3025, "anharmonic_fundamental": 2908}, "with_D": {"harmonic": 2221, "anharmonic_fundamental": 2158}}], "harmonic_modes_of_its_H_with_all_other_atoms_held_per_cm": [840, 866, 903, 924, 2339, 2919], "their_zero_point_energy_eV": {"H": 0.545, "D": 0.386}}, "higher_forms_with_the_passivant": {"charge +2": {"r²SCAN": [{"eV_higher": 0.21, "net_spin_moment_mu_B": 0, "new_bonds_angstrom": {"C3–Si214": 1.85, "O242–H284": 1.05, "O261–H283": 0.98}}, {"eV_higher": 1.09, "net_spin_moment_mu_B": 0, "new_bonds_angstrom": {"C3–Si214": 2.09, "O273–H283": 1.0, "O275–H284": 0.98}}]}, "charge 0": {"r²SCAN": [{"eV_higher": 0.75, "net_spin_moment_mu_B": 0, "new_bonds_angstrom": {"C3–H283": 1.09, "Si214–H284": 1.46}}, {"eV_higher": 3.67, "net_spin_moment_mu_B": 0, "new_bonds_angstrom": {"C3–H283": 1.09, "H187–Si214": 1.47, "O260–H284": 0.98}, "broken_bonds_angstrom": {"C2–H187": 3.31}}, {"eV_higher": 4.69, "net_spin_moment_mu_B": 0, "new_bonds_angstrom": {"C3–Si214": 1.87, "H187–Si214": 1.46, "O242–H284": 0.96, "O273–H283": 1.05}, "broken_bonds_angstrom": {"C2–H187": 3.51, "Si214–O242": 3.3}}, {"eV_higher": 5.56, "net_spin_moment_mu_B": 0, "new_bonds_angstrom": {"C3–Si214": 1.89, "O242–H283": 1.03, "O273–H284": 1.03}, "broken_bonds_angstrom": {"Si201–O242": 2.8}}, {"eV_higher": 6.64, "net_spin_moment_mu_B": 0, "new_bonds_angstrom": {"C3–Si214": 1.98, "H187–Si214": 1.44, "O261–H283": 0.97, "O273–H284": 1.39, "O275–H284": 1.06}, "broken_bonds_angstrom": {"C2–H187": 4.33, "Si214–O261": 2.75}}]}}, "charges_tried_and_not_held_with_the_passivant": {"r²SCAN": {"+3": "a hole lay in the stack's own filled states, wholly or in part"}}, "run_times": ["r²SCAN relaxation in our DFT code, 70 runs (281 to 283 atoms): 48 to 1,538 s each on 16 vCPUs (AMD EPYC, AMD EPYC 9755, Intel Xeon, Intel Xeon 6975P-C).", "search of the defect's forms with the learned potential PET-MAD, 6 runs (281 to 283 atoms): 319 to 900 s each on 16 vCPUs (AMD EPYC, Intel Xeon).", "r²SCAN single point with a search for lower states in our DFT code, 13 runs (281 to 283 atoms): 88 to 412 s each on 16 vCPUs (AMD EPYC, Intel Xeon, Intel Xeon 6975P-C).", "r²SCAN rough single points on the proposed forms in our DFT code, 14 runs (281 to 283 atoms): 48 to 120 s each on 16 vCPUs (AMD EPYC, Intel Xeon, Intel Xeon 6975P-C).", "relaxations with a learned potential, and not DFT, 18 runs (281 to 283 atoms): 7 to 14 s each on one shared H100.", "HSE06 relaxation in our DFT code, 9 runs (282 to 283 atoms): 197 to 1,240 s each on 16 vCPUs (AMD EPYC, Intel Xeon).", "HSE06 single point with a search for lower states in our DFT code, 9 runs (281 to 283 atoms): 28 to 62 s each on one H200.", "HSE06 relaxation in our DFT code, 5 runs (281 atoms): 13 to 28 s each on one H200.", "HISS single point with a search for lower states in our DFT code, 5 runs (281 to 282 atoms): 44 to 56 s each on one H200.", "TASK single point with a search for lower states in our DFT code, 8 runs (281 to 283 atoms): 84 to 288 s each on 16 vCPUs (AMD EPYC, Intel Xeon).", "HSE06 single point with a search for lower states in our DFT code, 3 runs (283 atoms): 443 to 575 s each on 32 vCPUs (AMD EPYC, Intel Xeon).", "HISS single point with a search for lower states in our DFT code, 3 runs (283 atoms): 544 to 1,593 s each on 32 vCPUs (AMD EPYC, Intel Xeon).", "r²SCAN displacements of hydrogen in our DFT code (283 atoms): 995 s on 16 vCPUs (Intel Xeon).", "HSE06 relaxation in our DFT code (283 atoms): 26 s on one H100."]}